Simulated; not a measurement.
{"material": "amorphous Si₃₉Ge₂₆Te₃₅", "nominal_atomic_percent": {"Ge": 26.0, "Si": 39.0, "Te": 35.0}, "how_its_cells_were_made": "A learned potential (a NEP) cooled 6 melts of about 100 atoms (starting temperature 1200 K) at 0.7 K/ps, under 0.3 GPa, and another, PET-MAD, annealed them. VASP, in r²SCAN+rVV10 without spin, then relaxed each glass's atoms and volume at 0 K. The melts were cooled under a load, which was chosen to bring six trial glasses near their measured densities. So fast a quench leaves more disorder than a real glass has, and the composition may really crystallise or unmix.", "cell": "Number 5 of 6. One cell's values scatter about the glass's.", "atoms_in_the_cell": {"Ge": 26, "Si": 39, "Te": 35}, "structure": {"method": "A learned potential's quench, last relaxed in r²SCAN+rVV10 by our DFT code.", "cubic_cell_side_angstrom": 14.073, "positions_angstrom": {"Ge": [[7.31, 13.04, 11.27], [7.27, 8.49, 2.38], [11.35, 10.12, 6.86], [12.12, 13.73, 5.6], [1.14, 7.55, 2.52], [10.02, 11.06, 8.76], [0.92, 8.76, 6.18], [13.19, 2.34, 13.58], [3.67, 6.88, 13.9], [0.67, 4.15, 12.62], [10.35, 3.1, 7.38], [5.67, 10.89, 9.09], [1.31, 9.95, 0.09], [7.35, 12.35, 5.82], [11.98, 2.48, 11.32], [4.13, 12.14, 13.05], [7.74, 10.69, 7.74], [6.43, 14.03, 7.34], [12.61, 3.87, 6.47], [10.92, 12.62, 3.58], [5.18, 13.98, 11.91], [5.28, 11.72, 4.55], [7.97, 0.16, 9.28], [10.3, 13.49, 9.12], [7.03, 5.92, 9.54], [0.91, 6.76, 4.88]], "Si": [[13.59, 3.12, 4.36], [3.0, 9.64, 6.89], [4.83, 5.51, 5.08], [5.03, 7.34, 1.84], [5.94, 12.27, 2.25], [13.3, 13.23, 0.97], [11.1, 6.09, 4.27], [2.49, 5.1, 5.45], [13.06, 11.7, 6.31], [1.4, 7.61, 13.54], [9.67, 3.37, 11.52], [3.07, 12.71, 5.13], [6.8, 10.75, 11.16], [3.35, 8.66, 2.95], [4.16, 9.05, 8.78], [13.24, 9.11, 2.86], [12.84, 6.14, 5.8], [7.92, 1.09, 0.37], [2.73, 11.9, 7.26], [4.79, 8.29, 12.34], [2.73, 10.67, 1.9], [14.05, 10.38, 4.68], [8.78, 13.43, 13.08], [11.5, 0.88, 7.62], [11.04, 8.14, 3.14], [7.31, 0.1, 2.53], [3.86, 12.6, 1.26], [3.15, 9.09, 10.86], [6.74, 1.91, 5.89], [5.63, 10.3, 13.12], [1.57, 11.68, 3.65], [8.81, 13.62, 4.29], [8.32, 9.02, 10.73], [4.52, 12.94, 8.43], [6.9, 10.5, 1.01], [14.02, 3.58, 8.33], [13.98, 0.8, 4.59], [4.32, 9.47, 4.94], [0.68, 13.63, 2.75]], "Te": [[8.32, 8.04, 8.35], [9.71, 9.63, 4.84], [1.8, 3.79, 3.39], [9.62, 7.76, 1.09], [8.98, 5.63, 5.4], [7.7, 2.64, 10.07], [13.21, 4.93, 10.34], [3.3, 4.5, 12.8], [9.15, 3.31, 14.05], [0.27, 0.01, 12.92], [4.45, 6.59, 9.14], [5.95, 4.06, 6.93], [9.22, 11.28, 0.31], [11.76, 4.03, 2.83], [5.49, 1.47, 3.76], [3.6, 0.64, 10.0], [6.04, 7.7, 5.54], [13.5, 1.21, 9.27], [0.44, 11.86, 8.41], [2.0, 11.23, 11.87], [5.27, 4.93, 2.67], [10.71, 9.75, 10.99], [5.55, 1.75, 13.7], [9.15, 2.09, 5.05], [12.87, 10.61, 0.64], [1.07, 7.74, 10.98], [10.09, 5.78, 11.21], [10.96, 13.72, 11.71], [12.81, 7.99, 7.69], [2.36, 4.0, 7.78], [7.2, 7.12, 12.09], [13.66, 6.0, 0.08], [2.16, 0.91, 5.88], [11.25, 0.44, 1.55], [2.7, 0.69, 1.76]]}}, "density": {"method": "The volume that VASP's r²SCAN+rVV10 gave after the learned potential's quench.", "known_error": "It was about 4% under the measured density in 32 chalcogenide glasses and films.", "g_per_cm3": 4.44}, "thermal_conductivity": {"method": "Calculated by the harmonic theory of Allen and Feldman, in r²SCAN+rVV10 without spin, by our plane-wave PAW DFT code. That relaxed the cell's atoms again at its volume, to 0.003 eV/Å, and found its force constants by perturbation theory, at 300 eV and Γ. They were interpolated to 4×4×4 wavevectors. The long-ranged forces of the Born charges are left out in this cell, where the filled and empty levels at that k-point, which may be a defect's, lie within 0.5 eV, and the levels there are smeared by 0.05 eV. A mode's diffusivity sums its couplings to the others by the heat flux, and we gave that sum's delta function a Gaussian's standard deviation of 0.51 meV, which is four spacings of the lower half of the modes. The modes have Bose–Einstein statistics, and the structure is frozen at every temperature. Anharmonicity, the long free paths of sound waves, any electrons' heat and a film's interfaces are left out.", "known_error": "It usually reads low, and it failed its check on changes. For about 35 chalcogenide glasses and films at room temperature, it gave a median of about 0.75 of the measured value, and 0.6 to 1.15 for eight in ten. Most bulk selenides read about 0.7, as did Ge₂Sb₂Te₅, the best-measured film, while one laboratory's films and two Te-rich glasses mostly read high. It followed the changes among bulk Ge–Ga–Se glasses, but among like tellurides it did worse than assuming none. Other temperatures are unchecked, and many such glasses soften or crystallise below 600 K.", "at_300_k_w_per_m_k": 0.179, "along_x_y_and_z_at_300_k_w_per_m_k": [0.179, 0.189, 0.17], "by_temperature_w_per_m_k": {"100 K": 0.155, "150 K": 0.168, "200 K": 0.174, "250 K": 0.177, "300 K": 0.179, "400 K": 0.181, "500 K": 0.182, "600 K": 0.183}}, "run_times": ["r²SCAN+rVV10 relaxation, perturbation theory and Allen–Feldman sums in our DFT code (100 atoms): 642 s on 16 vCPUs (AMD EPYC)."]}